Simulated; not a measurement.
{"formula": "Ge3N4", "space_group": "Fd-3m", "property": "point defect", "of": {"defect": "O on N's site"}, "method": {"name": "r²SCAN supercell at one k-point, searched from several starting structures in PBEsol, corrected for its size, and set against HSE06's band edges", "program": "VASP 6.6.1, with our DFT code for the band edges and the permittivity, and pydefect 0.10.1 for the correction", "known_error": "Twenty donors' levels were 0.15 eV from measured ones on average, but the seven deeper than 0.1 eV were 0.4 off and the worst 1.4; formation energies were 0.5 eV off for Schottky and Frenkel pairs, nearly all in halides, and a like calculation of neutral oxygen vacancies was 0.8 eV off."}, "notes": ["Charges from +1 to −1 were calculated, in a supercell of 84 atoms whose images lie 10.1 Å apart. There, at one mean-value k-point, away from Γ, VASP relaxed nine defect structures with PBEsol, and then, with r²SCAN, the best at each charge that the defect held. A relaxation stops, often at its first step in the second functional, once it is predicted to gain under 4 meV more in the first or 8 meV in the second, and that gain is counted. One that runs out of steps may have up to 50 meV left. The size correction (after Kumagai and Oba) uses a static permittivity of 14.8.", "The remaining notes are on the crystal's structure and ground state.", "The gap in r²SCAN is typically 20 to 30% too narrow, by our tests."], "caution": "Some of these results are doubtful; see the notes after them.", "structure": {"origin_choice": 2, "cell": {"a": 8.215}, "sites": [["Ge", "8a", 0.125, 0.125, 0.125], ["Ge", "16d", 0.5, 0.5, 0.5], ["N", "32e", 0.2581, 0.2581, 0.2581]], "relaxed_in": "r²SCAN", "starting_structure": "a calculated one from the Materials Project"}, "values": {"host_band_gap_eV": 3.44, "stable_charges": [1, -1], "further_charges_may_be_stable": true, "transition_levels": [{"charges": "+1/-1", "above_valence_band_eV": 3.4, "below_conduction_band_eV": 0.04}], "formation_energy_with_fermi_level_at_valence_band_top_eV": {"+1": -1.46, "-1": 5.34}, "formation_energy_with_fermi_level_in_mid_gap_eV": 0.26, "growth_for_these_energies": {"chemical_potentials_from_elements_at_0_K_eV": {"O": -3.08, "N": -0.1}, "in_equilibrium_with": ["elemental Ge", "solid Ge₂ON₂ from the Materials Project"]}}, "ground_state": {"method": "r²SCAN", "program": "our DFT code", "energy_above_hull_meV_per_atom": 108, "magnetic_order": "none"}, "notes_on_the_results": {"notes": ["Aligned by the mean electrostatic potential, HSE06's valence-band top lies 0.55 eV below r²SCAN's, and its conduction-band bottom 0.21 eV above r²SCAN's, whose gap is 2.68 eV with the supercell's settings. Unless it is said below, a deep level stays put while those edges move, so its depth changes by that edge's shift.", "The level (+1/−1) takes more than one electron at once, but there the charge 0 lies 0.02 eV higher by a hydrogen-like estimate, so near that a negative U isn't shown.", "At a charge of +1, it has 4 Ge at 1.91 to 2.10 Å, where N had 4 Ge at 1.89 to 1.99 Å. At a charge of −1, it has 3 Ge at 1.94 to 1.98 Å, where N had 4 Ge at 1.89 to 1.99 Å (of which 1 Ge is now 2.90 Å away), and one Ge atom has moved 0.9 Å away from the defect's site.", "By these energies the crystal can't form from N₂ at 1000 K and 1 bar (−1.03 eV for N), so the growth that needs the least of that gas is taken, whether or not it is the best.", "With the Fermi level less than 1.46 eV above the valence-band top its energy is below zero, so it would form until it had pushed the Fermi level back.", "The level (+1/−1) lies so near the conduction-band bottom that the charge −1 may not be stable. Only the nearest neighbours are listed, so longer bonds may be left out. HSE06 often makes so wide a gap too narrow, by a few tenths of an eV or, in the widest, by over 2 eV, so levels may lie further from one edge or both than is given, and one just inside the true gap may be missed. The edges' error also passes into the formation energies of charged states, and of those with a shallow or localised carrier.", "The remaining notes are on the crystal's structure and ground state.", "The crystal lies 108 meV per atom above another structure of this formula, one from the Materials Project in space group P31c."]}, "run_times": {"this_property": ["Our DFT code, r²SCAN single point (14 atoms, 4×4×4 k-mesh): 5 s on 4 vCPUs (AMD EPYC).", "Our DFT code, HSE06 single point with band energies (14 atoms, 4×4×4 k-mesh, bands at 1 k-point): 16 s on 16 vCPUs (AMD EPYC).", "Our DFT code, r²SCAN single point with band energies (14 atoms, 5×5×5 k-mesh, bands at 4 k-points): 6 s on 4 vCPUs (AMD EPYC).", "Our DFT code, r²SCAN DFPT Γ-point phonons, permittivity and Born charges with their ground state (14 atoms, 5×5×5 k-mesh, further k-points of its own for the field's response): 42 s on 4 vCPUs (AMD EPYC 9R45).", "pydefect, finite-size charge corrections, 12 runs: 2 to 3 s each on 4 vCPUs (AMD EPYC), summing to 29 s.", "Its runs, timed or not, include those on the perfect crystal, and any on an element, but not those behind its hull of competing phases."]}}